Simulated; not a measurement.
{"formula": "Tb3Ir2Ge3", "space_group": "Cmcm", "property": "electric field gradients and quadrupole couplings", "method": {"name": "r²SCAN", "program": "our DFT code", "known_error": "These runs use's own PAW data, which differ from the ground state's."}, "notes": ["The gradients are for atoms at rest. Vzz is the tensor's principal value of largest size. A coupling is the size of eQVzz/h, for the isotope's tabulated quadrupole moment Q (Stone, IAEA, INDC(NDS)-0833, 2021). A site's number counts its element's sites in the structure's order.", "Spin–orbit coupling is left out, which can move the gradients at and beside Ir. In our tests it moved some heavy elements' by next to nothing, and Bi's in Bi₂Se₃ by over half.", "In our tests on five metals of lanthanides with 4f in the core, each relaxed in both codes, our DFT code's and VASP's gradients at atoms other than the lanthanide and Pt differed by up to a quarter, and small ones and their asymmetries by more.", "Any hyperfine field from the 4f moments of Tb is left out.", "The remaining notes are on the crystal's structure and ground state.", "Tb is calculated as trivalent, with its 4f electrons held in the core, so their moment and levels are left out. Its PAW file is pslibrary's, regenerated with an added f projector that was set by agreement with VASP.", "The ground state's values with spin–orbit coupling are our DFT code's without it, plus the changes that VASP finds in r²SCAN, since our DFT code can't add it with our PAW files that hold 4f electrons in the core."], "caution": "Some of these results are doubtful; see the notes after them.", "values": {"sites": {"Tb1": {"Vzz_1e21_V_per_m2": null}, "Tb2": {"Vzz_1e21_V_per_m2": null}, "Ir": {"Vzz_1e21_V_per_m2": 26.7, "asymmetry": 0.08, "Vzz_axis": "towards a neighbouring Ge", "isotope": "191Ir", "quadrupole_coupling_size_MHz": 527, "highest_NQR_line_MHz": 264}, "Ge1": {"Vzz_1e21_V_per_m2": 2.73, "asymmetry": 0.38, "isotope": "73Ge", "quadrupole_coupling_size_MHz": 12.9, "highest_NQR_line_MHz": 2.13}, "Ge2": {"Vzz_1e21_V_per_m2": 10.9, "asymmetry": 0.85, "isotope": "73Ge", "quadrupole_coupling_size_MHz": 51.5, "highest_NQR_line_MHz": 8.06}}}, "structure": {"cell": {"a": 4.298, "b": 10.496, "c": 14.32}, "sites": [["Tb", "4c", 0, 0.1414, 0.25], ["Tb", "8f", 0, 0.4149, 0.1098], ["Ir", "8f", 0, 0.3001, 0.6022], ["Ge", "4c", 0, 0.8414, 0.25], ["Ge", "8f", 0, 0.1254, 0.0353]], "relaxed_in": "r²SCAN", "starting_structure": "a calculated one from the Materials Project"}, "ground_state": {"method": "r²SCAN", "program": "our DFT code", "energy_above_hull_meV_per_atom": 3, "magnetic_order_without_4f_moments": "none"}, "notes_on_the_results": {"notes": ["In 10²¹ V/m², Vzz comes out as +12.5 (asymmetry 0.33) at Tb1 and −10.0 (asymmetry 0.01) at Tb2. That isn't given as a value, since the 4f electrons are frozen as a round shell, which leaves out their own gradient.", "Among the atoms of Ir, Vzz lies along 2 different directions.", "By Löwdin's projections in our DFT code, Ir's d orbitals hold 8.08 electrons, and dxy + dx²−y² − (dxz + dyz)/2 − dz² is −0.03, with z along the axis of Vzz. These counts move charge from anions to cations, so they compare only between sites with like neighbours, and to about 0.03 electron. A positive imbalance makes Vzz more positive, but uneven p orbitals, which aren't counted, often outweigh it.", "The gradient at Ir is less sure than the known error says.", "At Ge1 and Ge2, a coarser mesh of k-points may change the gradient by up to a quarter, or by 0.04 × 10²¹ V/m² where it is small.", "Where the asymmetry is near 1, Vzz's sign and axis say little."]}, "run_times": {"this_property": ["Our DFT code, r²SCAN single point with electric field gradients (16 atoms, 648 k-points): 2.8 min on 4 vCPUs (Intel Xeon).", "Our DFT code, r²SCAN single point with electric field gradients on a coarser k-mesh as a check (16 atoms, 288 k-points): 1.9 min on 4 vCPUs (Intel Xeon).", "Our DFT code, r²SCAN single point (16 atoms, 288 k-points): 21 s on 16 vCPUs (AMD EPYC).", "Together these used 24 vCPU-minutes."]}}